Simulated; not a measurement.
{"formula": "Ba3Bi2FeO9", "space_group": "P-3m1", "property": "band gap", "method": {"name": "HSE06, without phonons or spin–orbit coupling", "program": "dft", "known_error": "In our tests HSE06 left no gap in two magnets that are measured to have one of about 1 eV or more."}, "notes": ["The calculation keeps the crystal's symmetry, so it could miss a gap that needs orbitals or charges to order, or atoms to pair.", "The remaining notes are on the crystal's structure and ground state.", "A non-collinear magnetic order, of which none was calculated, may be lower.", "r²SCAN+U can choose the wrong magnetic order, or give one to a crystal that really has none."], "caution": "The crystal's structure or ground state is in some doubt; see the notes after the results.", "structure": {"cell": {"a": 5.947, "c": 7.312}, "sites": [["Ba", "1a", 0, 0, 0], ["Ba", "2d", "1/3", "2/3", 0.3386], ["Bi", "2d", "1/3", "2/3", 0.8208], ["Fe", "1b", 0, 0, 0.5], ["O", "3e", 0.5, 0, 0], ["O", "6i", 0.1606, 0.8394, 0.6595]], "relaxed_in": "r²SCAN+U (U = 2.5 eV on Fe)", "starting_structure": "a calculated one from the Alexandria database"}, "values": {"band_gap_eV": 0.0, "sizes_of_the_largest_moments_within_atomic_spheres_μB": {"Fe": 3.96}}, "ground_state": {"method": "r²SCAN+U", "program": "dft", "energy_above_hull_meV_per_atom": 12, "band_gap_eV": 0.0, "band_gap_with_spin_orbit_eV": 0.0, "magnetic_order": "antiferromagnetic"}, "notes_on_the_results": {"notes": ["The remaining notes are on the crystal's structure and ground state.", "In its magnetic order, a distortion shifts atoms by up to 0.01 Å, which is averaged out in the structure that is given.", "The crystal comes out as a metal with its U, which suits insulators: a U favours moments, and an order of charges or orbitals that would open a gap can be missed."]}, "run_times": {"this_property": ["HSE06 single point with band energies, 2 runs (30 atoms, 48 k-points, bands at 7 k-points, spin-polarised): 17 to 19 min each on 32 vCPUs (AMD EPYC).", "PBEsol+U single point, 2 runs (30 atoms, 8 k-points, spin-polarised): 14 to 19 s each on 4 vCPUs (AMD EPYC).", "PBEsol+U search for the lowest filling of the orbitals (30 atoms, 8 k-points, spin-polarised, light settings): 31 s on 4 vCPUs (AMD EPYC).", "Together these used 19 vCPU-hours."]}}